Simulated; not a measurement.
{"formula": "CsAg2BrCl2", "space_group": "P2_1/m", "property": "orbital make-up of the electronic states", "method": {"name": "r²SCAN+rVV10, with Löwdin's projections of the states", "program": "our DFT code", "known_error": "In our tests on 61 crystals, our DFT code and VASP agreed within 0.05 eV on a centre and 1 point on a share nine times in ten, but another choice of orbitals often changes a share by 10 to 60% of itself, and typically moves a centre by 0.1 eV, or by 0.3 for an early metal's d and 0.7 for a metal's p."}, "notes": ["Our DFT code projects the states on free atoms' orbitals, made orthogonal by Löwdin's method, and our own script averages over energy, so counts and shares are approximate.", "A shell's centre is the mean energy of the middle 80% of its filled states, over all its element's atoms, and its marks are the means around their 10% and 90% points. Its count includes its share of the bonds, so a formally empty shell has one too.", "Energies are from the valence-band top, and states are counted down to −12 eV, or −17 for Cs 5p, Br 4p and Cl 3p. A shell may have gaps between its marks, so its centre is a mean and needn't be a level. Weight in a distant band can pull a mark far out, and the centre too.", "The shares of the highest filled and the lowest empty state are means over any states that are degenerate with them. Those within 0.3 eV can differ, since a flatter band nearby can outweigh that state.", "The empty d shell of Cs isn't projected on, so the other atoms' shares take in part of that weight.", "These states are calculated without spin–orbit coupling, which would split Br 4p and Cs 5p.", "The remaining notes are on the crystal's structure and ground state.", "r²SCAN+rVV10 puts Cu's and Ag's filled d levels too high, so such a compound's gap is typically 1 to 2 eV too narrow, and can close."], "caution": "Some of these results are doubtful; see the notes after them.", "values": {"filled_shells": {"Cs 5p": {"electrons_per_atom": 6.0, "centre_eV": -6.84, "lower_mark_eV": -6.9, "upper_mark_eV": -6.6}, "Ag 4d": {"electrons_per_atom": 9.9, "centre_eV": -2.28, "lower_mark_eV": -3.7, "upper_mark_eV": -0.5}, "Br 4p": {"electrons_per_atom": 5.5, "centre_eV": -2.3, "lower_mark_eV": -3.9, "upper_mark_eV": -0.3}, "Cl 3p": {"electrons_per_atom": 5.7, "centre_eV": -1.88, "lower_mark_eV": -3.6, "upper_mark_eV": -0.3}}, "shares_within_0.3_eV_of_the_valence_band_top_percent": {"Cl 3p": 38, "Ag 4d": 37, "Br 4p": 24, "the rest": 2}, "shares_within_0.3_eV_of_the_conduction_band_bottom_percent": {"Br 4p": 14, "Cl 3p": 9, "Ag 4d": 2, "the rest": 76}, "shares_of_the_highest_filled_state_percent": {"Br 4p": 42, "Ag 4d": 31, "Cl 3p": 26, "the rest": 1}, "shares_of_the_lowest_empty_state_percent": {"Br 4p": 13, "Cl 3p": 7, "Ag 4d": 2, "the rest": 79}}, "structure": {"cell": {"a": 7.719, "b": 5.895, "c": 7.918, "beta": 106.49}, "sites": [["Cs", "2e", 0.1469, 0.25, 0.3121], ["Ag", "4f", 0.4016, 0.0034, 0.8133], ["Br", "2e", 0.7125, 0.25, 0.9292], ["Cl", "2e", 0.1106, 0.25, 0.7457], ["Cl", "2e", 0.6229, 0.25, 0.4506]], "relaxed_in": "r²SCAN+rVV10", "starting_structure": "a calculated one from the Alexandria database"}, "ground_state": {"method": "r²SCAN+rVV10", "program": "our DFT code", "energy_above_hull_meV_per_atom": 27, "magnetic_order": "none"}, "notes_on_the_results": {"notes": ["The highest energy at which Cs 5p holds most of the states is −6.77 eV, and the next band begins 2.40 eV above that.", "The rest of the states lies in shells that aren't named, such as most elements' outer s, or in no orbital, as between the atoms. At the conduction-band bottom it is so large that the named shells are a poor description. Most metals' empty p shells aren't projected on, so their neighbours' counts and shares take in part of that weight."]}, "run_times": {"this_property": ["Our DFT code, r²SCAN+rVV10 single point with density of states (12 atoms, 80 k-points, 640-point k-mesh for the density of states): 64 s on 16 vCPUs (Intel Xeon)."]}}